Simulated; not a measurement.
{"fragment": "cyclo[C(CH3)(SiH3)CHCHCHCH]", "formula": "SiC6H10", "face": "PtSi(011)", "about": "Part of a network of reactions for the thermal atomic layer deposition of PtSi on itself. The slab was cut from the crystal at rev-vdW-DF2's lattice (a = 5.657, b = 3.626, c = 5.967 Å), and is 8.2 Å thick, with its lowest 50% of atoms held and Si outermost. In rev-vdW-DF2 it had the lowest surface energy of 37 endings of 9 low-index faces that aren't polar, each in its smallest cell, at chemical potentials midway between those of the film's equilibria with its two neighbouring solids. In rev-vdW-DF2's tests of this slab with Cl, CO and an adatom, a finer k-mesh than the energies' moved an energy of adsorption by up to 0.02 eV (1.4%), and more held layers by 0.11 eV (9.7%), where the percentages are of those energies' mean size.", "method": "Plane-wave PAW DFT. rev-vdW-DF2 made the structures and vibrations, from starts that learned potentials proposed, and r²SCAN+rVV10, optB88-vdW and RPBE are single points on those structures. optB88-vdW is close kin to rev-vdW-DF2, so their agreement shows little, and RPBE has no dispersion, so it binds large fragments too weakly. A star marks what is adsorbed. Each fragment is alone in its cell on a clean face, where a film that grows is crowded and rough. Energies are electronic, with no zero-point energy unless they say so. The slab is Pt48Si48, with its lowest 48 atoms held, in a cell of 1.58 nm² by 25 Å, with a dipole correction. Its k-mesh is 2×2 shifted for structures and 2×2 shifted for energies, which are extrapolated from a Gaussian smearing of 0.2 eV. Each energy had a search for lower electronic states. rev-vdW-DF2's also tested for a magnet, and the other methods have spin only where it found one. Free molecules and solids were relaxed in rev-vdW-DF2 too, in cells and meshes of their own, and each method has one cutoff for them and the slab. Atoms count as bonded within 1.22 times the sum of their covalent radii plus 0.1 Å, and hollows of different stacking aren't told apart. Wavenumbers are with the slab held still, so by the reduced mass the stretch of a bond to one of its atoms is too low, by up to about half where that atom is much the lighter.", "search": "The learned potential PET-MAD relaxed 112 starts, which were made by bringing the free molecule down onto the face, so a form that lies behind a barrier isn't among them. It then tried 96 changes to the lowest. Another learned potential relaxed 144 more starts. DFT relaxed 5 of the proposed structures.", "known_errors": ["Against 9 binding energies of H, O and small molecules on Ru, Rh and Ir, derived from measurements, the mean absolute error was 0.33 eV (29% of the mean size) in rev-vdW-DF2, 0.49 (43%) in r²SCAN+rVV10, 0.33 (29%) in optB88-vdW and 0.29 (25%) in RPBE. In rev-vdW-DF2, all of them were too strong. RPBE's error is mostly that of NH₃ and two alkanes, which it binds too weakly or not at all. In rev-vdW-DF2, 7 differences between them of over 0.2 eV (0.61 on average) were 25% off, and 100% had the right sign. So rev-vdW-DF2 missed our pass mark (0.2 eV and 25%, with differences under 50% off and 85% right in sign). Trends between faces are barely tested. No measured case had a halogen, a precursor or a large ligand, or was on Mo or a compound.", "A random 75 early fragments were searched again, about three times as hard and from another seed. In rev-vdW-DF2 that found a state over 0.1 eV lower (3% of a mean formation energy) in 6 of them, by at most 0.8 eV. The larger ones among them had had about 50 to 65 starts on PET-MAD, where later ones have 112."], "first_starts_that_became_something_else_on_PET-MAD": {"[CH3][C]12[CH][CH][CH][CH]1[SiH2]2* + H*": 3, "[CH3][C]12[CH][CH][CH][CH]1[SiH3]2*": 2}, "adsorption_energy_eV": {"reaction": "cyclo[C(CH3)(SiH3)CHCHCHCH](g) → cyclo[C(CH3)(SiH3)CHCHCHCH]*", "rev-vdW-DF2": -1.81, "r²SCAN+rVV10": -2.19, "optB88-vdW": -1.8, "RPBE": -0.44, "range": "1.75 eV, 112% of their mean size (0.39 eV without RPBE)", "signs": "agree"}, "formation_energy_eV": {"reaction": "6 CH4(g) + SiH4(g) → cyclo[C(CH3)(SiH3)CHCHCHCH]* + 9 H2(g)", "rev-vdW-DF2": 4.8, "r²SCAN+rVV10": 5.28, "optB88-vdW": 4.78, "RPBE": 7.07, "range": "2.29 eV, 42% of their mean size (0.50 eV without RPBE)", "signs": "agree"}, "desorption": {"about": "Whole, by detailed balance with an ideal gas, assuming that every collision sticks with no barrier, on 15 sites a nm². It may react sooner. The adsorbate's atoms vibrate harmonically on a rigid slab, with imaginary modes and those under 50 cm⁻¹ raised to that, which understates the entropy of what is loosely bound.", "°C": [200, 300, 400], "rev-vdW-DF2_zero_point_change_on_adsorbing_eV": 0.02, "free_energy_of_adsorption_at_10_Pa_eV": {"rev-vdW-DF2": [-0.37, -0.07, 0.22], "r²SCAN+rVV10": [-0.75, -0.46, -0.16], "optB88-vdW": [-0.36, -0.06, 0.23]}, "log10_rate_constant_per_s": {"rev-vdW-DF2": [0.0, 3.2, 5.5], "r²SCAN+rVV10": [-4.1, -0.2, 2.6], "optB88-vdW": [0.1, 3.3, 5.5], "range": [4.2, 3.5, 2.9]}, "unbound_at_this_structure_or_too_weakly_bound_for_a_rate_in": ["RPBE"]}, "in_rev-vdW-DF2": {"bonded": "C to 1 Si (×2)", "bonds_to_the_slab_Å": {"C10–Si(s)": [1.97], "C16–Si(s)": [1.94]}, "own_bonds_Å": {"C1–C5": 1.53, "C5–Si6": 1.92, "Si6–H7": 1.49, "Si6–H8": 1.49, "Si6–H9": 1.49, "C5–C10": 1.56, "C10–C12": 1.51, "C12–C14": 1.37, "C5–C16": 1.57, "C14–C16": 1.5}, "bader_charge_e": -1.02, "bader_charges_e": {"C1": -0.0, "C5": -0.58, "Si6": 2.62, "C10": -0.57, "C12": -0.07, "C14": -0.07, "C16": -0.6}, "work_function_eV": {"clean": 5.07, "with_it": 4.6}, "largest_move_of_a_slab_atom_Å": 0.12, "wavenumbers_cm-1": "55 88 120 137 153 155 192 203 235 302 337 386 522 542 588 636 678 724 747 756 808 868 896 918 919 923 938 946 1035 1054 1067 1089 1107 1110 1179 1222 1301 1356 1425 1436 1480 2148 2161 2166 2918 2944 2958 2979 2991 3091 3107", "poses_and_their_eV_above_it_on_the_structures_mesh": [["C to 1 Si (×2)", 0.0], ["C to 1 Si (×2)", 0.04], ["C to 1 Si (×2)", 0.07], ["H to 1 Pt; C to 1 Si (×2)", 0.16]], "structure_Å": "C1 0.00 0.00 2.31; H2 -0.90 -0.29 2.88; H3 -0.32 0.18 1.27; H4 0.36 0.96 2.71; C5 1.08 -1.08 2.40; Si6 1.39 -1.33 4.28; H7 2.46 -2.33 4.55; H8 1.78 -0.01 4.87; H9 0.11 -1.80 4.91; C10 0.72 -2.49 1.83; H11 0.05 -3.08 2.48; C12 2.08 -3.10 1.63; H13 2.26 -4.18 1.55; C14 3.06 -2.15 1.60; H15 4.13 -2.36 1.51; C16 2.49 -0.77 1.79; H17 3.11 -0.11 2.43; Si(s) 0.11 -2.63 -0.03; Si(s) 2.52 -0.09 -0.03"}, "run_times": ["a search for a fragment's poses with the learned potential PET-MAD (113 atoms): 1,991 s on 16 vCPUs (Intel Xeon).", "relaxations with a learned potential, and not DFT (113 atoms): 25 s on one shared H100.", "rev-vdW-DF2 relaxation of a slab, 6 runs (96 to 113 atoms): 43 to 403 s each on 16 vCPUs (AMD EPYC, Intel Xeon).", "rev-vdW-DF2 single point on a slab, with a search for lower electronic states, 3 runs (96 to 113 atoms): 25 to 589 s each on 16 vCPUs (AMD EPYC, Intel Xeon).", "r²SCAN+rVV10 single point on a slab, with a search for lower electronic states, 2 runs (96 to 113 atoms): 137 to 265 s each on 16 vCPUs (AMD EPYC, Intel Xeon).", "optB88-vdW single point on a slab, with a search for lower electronic states, 2 runs (96 to 113 atoms): 42 to 167 s each on 16 vCPUs (AMD EPYC, Intel Xeon).", "RPBE single point on a slab, with a search for lower electronic states, 2 runs (96 to 113 atoms): 25 to 41 s each on 16 vCPUs (AMD EPYC).", "rev-vdW-DF2 force constants of an adsorbate by finite differences in the DFT code, 3 runs (113 atoms): 890 to 966 s each on 16 vCPUs (AMD EPYC)."]}